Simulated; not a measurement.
{"defect": "Ga in place of Al", "place": "4.7 Å into the amorphous Al₂SiO₅ from interface 1, the Ga face, (0001), of GaN under Al₂SiO₅", "stack": "Al₂SiO₅ on GaN(0001)", "series": ["Ga on the Al site of amorphous Al₂SiO₅ in a stack of Al₂SiO₅ on GaN(0001), by its depth at interface 1, the Ga face, (0001), of GaN under Al₂SiO₅"], "model": "The clean cell has 275 atoms and is 11.5 × 11.5 Å in the plane. It repeats 13 Å of GaN and 11 Å of amorphous Al₂SiO₅, with no vacuum. The cell is a periodic stack of 13 Å of GaN(0001), at its own r²SCAN lattice in the plane, and 11 Å of amorphous Al₂SiO₅, of about 2.8 g/cm³. The channel's two faces have 14 Ga–O, 7 N–Al, 5 N–Si, 3 N–H and 1 Ga–H bonds. The film has just enough oxygen to close every shell. The learned potentials NEP89 and PET-MAD melted the film and cooled it over about 110 ps, with restraints that kept the faces' chosen bonds, the layers and a small dipole, and kept it from crystallising. It was chosen from several such quenches for a clean gap and a weak field in the channel, in r²SCAN. r²SCAN made and undid 12 defects in it, to let it settle, and relaxed its atoms and its period. A real interface has many local structures, and this is only one model.", "method": "Plane-wave PAW DFT in our DFT code, with waves that fade out about a cutoff of 510 eV and end at 561, the one k-point (¼, ¼, ¼) and 0.01 eV of Gaussian smearing. The meta-GGA r²SCAN and the screened hybrid HSE06 each relaxed all the atoms, at a fixed lattice. The learned potential PET-MAD, which knows no charge, relaxed 40 starts near this site and proposed 10 forms. Rough neutral single points, and then the relaxed states' orbitals, suggested which charges could be stable with the Fermi level between about -0.9 and 4.8 eV on HSE06's scale below. No charge past ±4 was tried, nor past ±2 in a cell that differs from the clean one only by an O atom or an added H. r²SCAN relaxed the likeliest forms, and some that were built by rule, with the charge 0 or −1. In each charge that it held, it also relaxed any new form among the lowest two that another learned potential found from those forms and 32 or more distortions. That search had two rounds, whose starts and forms are counted together, repeats included. The second had more and other distortions, and handed up to twice as many forms to r²SCAN. HSE06 relaxed the lowest of them and further starts, with the charge 0 or −1. Each charge's lowest state was then solved again, in every functional, with a free spin and a search for lower electronic states. A charge counts only if it stays at the defect. Its periodic images are removed by this study's own solution of Komsa and Pasquarello's model, with a Gaussian charge and a fitted dipole between layers of calculated permittivity, lined up at the far atoms. As a check, HSE06 relaxed each state again in a cell of twice the area, without that search. A layer's band edges are calculated apart, in the same functional on a k-mesh, and lined up by the potential at its inner atoms. They are the bulk material's, and lack a thin layer's confinement, though a monolayer's are those of the lone sheet. A crystal's have r²SCAN's shift from spin–orbit coupling, which nothing else has, and a glass's lie in the tails of its bands. No energy has vibrations or temperature.", "known_errors": "Against 10 measured levels of dangling bonds at Si and SiC under SiO₂, HSE06 was 0.58 eV off on average (28% of the gap). That failed our check, as it did no better between like cases than predicting no change. On Si its +1/0 levels were on average 0.31 eV too low (28%), and its 0/−1 levels 0.13 eV too high (12%). On SiC those of a C adatom over a second-layer C, which may not be the measured centre, were 2.01 eV too high (62%). On the hollow site, which was tried afterwards, its +1/0 level was 0.43 eV too low (13%), and its 0/−1 level 0.92 eV too high (28%). Against 46 measured levels of main-group defects in bulk crystals, placed in the middle of such stacks' channels, HSE06 gave a value for 43, and was 0.13 eV off on average (7% of the gap). That missed our marks, but beat predicting no change between like cases. Against 24 measured levels of transition metals placed likewise, HSE06 was 0.18 eV off on average (13% of the gap). That passed our check. Against 9 measured levels in insulators, which are less surely assigned, HSE06 gave a value for 7, and was 0.54 eV off on average (8% of the insulator's calculated gap), mostly too low. That missed our marks, but beat predicting no change between like cases. Against 36 measured valence offsets at insulators, HSE06 was 0.73 eV off on average (36% of their size), mostly too low. That missed our marks, but beat predicting no change between like cases. HSE06's isotropic hyperfine couplings were a median of 22% from 9 measured ones. That missed our marks, but beat predicting no change between like cases. A 4×4 k-mesh moved r²SCAN's formation energies of seven defects by up to 0.03 eV (about 1%) in a stack on Si that is 12 Å wide, and a Si vacancy's by 0.18 eV (about 5%) in one of 11 Å. The search for forms had one round unless the method says two, and it can miss a lower one, above all in a glass. After one round, a harder search put some charge over 0.1 eV lower in r²SCAN in 18 of 70 random defects, by 0.55 eV on average (19% of those formation energies) and up to 1.3. After two, a third round did so in 8 of 50 others, by 0.47 eV on average (23% of those formation energies) and up to 1.0. A state with fewer than two unpaired electrons had our DFT code's light search for lower electronic states, and its standard one lowered none of 180 such states. In 139 defects, VASP's r²SCAN levels on the same structures differed by 0.02 eV on average (0.8% of the first layer's HSE06 gap).", "notes": ["None of the other charges that were tried gave HSE06 a deep level in that range. This cell can't show a shallow level.", "The defect may have further levels in its own layer's wider gap, since a charge whose orbital lies in the bands of GaN can't be kept on it here."], "conventions": "Edges, levels and orbitals count from each functional's own valence edge of GaN, where that layer comes nearest to the defect. A formation energy has the Fermi level there, and exchanges atoms with α-Ga and fcc Al. A solid element has its r²SCAN structure, a dense k-mesh, and no spin unless it's Cr, Mn, Fe, Co or Ni. A hybrid's energy for a metal is a doubtful zero, as the program often warned there of an unstable state, and its search lowered Co and Ni by 0.1 to 0.3 eV an atom. Atoms keep their numbers in the clean stack. The near atoms' places count from the defect's centre, with z across the layers. Each is at its periodic image nearest that, so a bond may cross the cell's edge. An IAO charge is an atom's charge in our DFT code's intrinsic atomic orbitals.", "the_site_in_the_clean_stack_in_HSE06": {"atoms": [{"atom": "Al271", "bonds_angstrom": ["O 1.720", "O 1.853", "O 1.926", "O 1.983", "O 2.012"], "iao_charge": 1.37}]}, "band_edges_eV": {"HSE06": {"GaN": {"valence": 0.0, "conduction": 3.21}, "amorphous Al₂SiO₅": {"valence": -0.86, "conduction": 4.86}}, "HISS": {"GaN": {"valence": 0.0, "conduction": 4.06}, "amorphous Al₂SiO₅": {"valence": -1.09, "conduction": 5.67}}, "TASK": {"GaN": {"valence": 0.0, "conduction": 3.11}, "amorphous Al₂SiO₅": {"valence": -0.69, "conduction": 5.83}}, "r²SCAN": {"GaN": {"valence": 0.0, "conduction": 2.36}, "amorphous Al₂SiO₅": {"valence": -0.58, "conduction": 4.04}}, "G₀W₀ from HSE06, in the bulk crystal, on HSE06's scale, with no like correction to the defect's levels": {"known_error": "G₀W₀'s edges aren't shown to be better than the hybrids'. It has no vertex terms or vibrations, its gap of Si is 1.41 eV, or 26% over the 1.12 measured at room temperature, and a start from r²SCAN made seven crystals' gaps 6 to 15% narrower.", "GaN": {"valence": -0.8, "conduction": 3.11}}}, "lowest held charges as the Fermi level rises through the gap of GaN": {"HSE06": ["0"], "HISS": ["0"], "TASK": ["0"], "r²SCAN": ["0"]}, "charge_states": [{"charge": "0", "formation_energy_eV": {"HSE06": 2.77, "HISS": 2.96, "r²SCAN": 2.84}, "in_HSE06": {"net_spin_moment_mu_B": 0, "atoms": [{"atom": "Ga276", "bonds_angstrom": {"O214": 1.774, "O202": 1.905, "O248": 1.995, "O240": 2.094, "O254": 2.113}, "iao_charge": 1.21}], "new_bonds_angstrom": {"O202–Ga276": 1.9, "O214–Ga276": 1.77, "O240–Ga276": 2.09, "O248–Ga276": 2.0, "O254–Ga276": 2.11}, "largest_move_of_a_host_atom_angstrom": {"within 5 Å": 0.1, "beyond": 0.05}, "included_correction_for_periodic_images_eV": 0.0, "near_atoms_angstrom": {"Ga276": [0.0, 0.0, 0.0], "O214": [0.87, 0.11, -1.54], "O202": [-0.99, -0.33, 1.6], "O248": [-0.33, 1.95, 0.24], "O240": [-1.7, -0.9, -0.82], "O254": [1.39, -1.04, 1.21], "Al234": [-2.53, -0.49, 0.74], "Al223": [0.25, -1.07, 2.6], "Si199": [1.05, 2.83, -0.03], "Si272": [1.28, -1.06, -2.55], "O266": [2.14, 1.97, 0.91], "O217": [-2.17, 1.21, -2.01], "O244": [0.77, -2.47, -1.97], "O263": [-2.93, 1.33, 0.65], "Si258": [-2.36, -0.35, -2.27], "Al222": [-2.03, 2.79, 0.14], "O197": [1.47, 2.79, -1.53]}}, "change of HSE06's formation energy in a cell of twice the area, eV": 0.0, "higher_forms_without_the_electronic_search": {"r²SCAN": [{"eV_higher": 1.02, "net_spin_moment_mu_B": 0, "new_bonds_angstrom": {"O202–Ga276": 1.93, "O214–Ga276": 1.87, "O217–Al234": 2.01, "Al234–O248": 1.85, "O240–Ga276": 2.04, "O244–Ga276": 1.97, "O254–Ga276": 1.92}, "broken_bonds_angstrom": {"O183–Al234": 3.4, "O187–Al234": 3.38}}]}}], "charges_tried_and_not_held": {"HSE06": {"−1": "an electron lay in the stack's own empty states, wholly or in part"}, "r²SCAN": {"−1": "an electron lay in the stack's own empty states, wholly or in part"}}, "agreement_of_the_functionals": {"formation_energies_of_one_sign": "1 of 1"}, "run_times": ["r²SCAN relaxation in our DFT code (275 atoms): 123 s on 16 vCPUs (AMD EPYC).", "search of the defect's forms with the learned potential PET-MAD, 2 runs (275 atoms): 161 to 286 s each on 16 vCPUs (AMD EPYC).", "r²SCAN single point with a search for lower states in our DFT code (275 atoms): 134 s on 16 vCPUs (AMD EPYC).", "r²SCAN rough single points on the proposed forms in our DFT code, 2 runs (275 atoms): 49 to 168 s each on 16 vCPUs (AMD EPYC 9755, Intel Xeon 6975P-C).", "r²SCAN relaxation in our DFT code, 6 runs (275 atoms): 12 to 18 s each on one H100.", "relaxations with a learned potential, and not DFT, 2 runs (275 atoms): 8 to 9 s each on one shared H100.", "r²SCAN single point with a search for lower states in our DFT code (275 atoms): 13 s on one H100.", "HSE06 relaxation in our DFT code (275 atoms): 426 s on 16 vCPUs (AMD EPYC).", "HSE06 single point with a search for lower states in our DFT code (275 atoms): 43 s on one H200.", "HSE06 relaxation in our DFT code, 3 runs (275 to 550 atoms): 31 to 56 s each on one H100.", "HSE06 single point with a search for lower states in our DFT code (275 atoms): 41 s on one H100.", "HISS single point with a search for lower states in our DFT code, 2 runs (275 atoms): 72 to 75 s each on one H100.", "TASK single point with a search for lower states in our DFT code (275 atoms): 14 s on one H100.", "TASK single point with a search for lower states in our DFT code (275 atoms): 131 s on 16 vCPUs (AMD EPYC).", "HSE06 relaxation in our DFT code (550 atoms): 34 s on one H200."]}